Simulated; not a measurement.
{"formula": "AlPS4", "space_group": "P222", "property": "a calculation that gave no result", "of": {"calculation": "band gap's change with temperature"}, "method": {"name": "the non-adiabatic theory of Allen, Heine and Cardona, with r²SCAN's electrons and harmonic phonons from displaced atoms in a supercell", "program": "VASP 6.6.1, and our DFT code for the ground state and the response to a field"}, "notes": ["The remaining notes are on the crystal's structure and ground state.", "A real form can lie above another if it is made at high pressure or temperature. DFT can also misrank two forms, as r²SCAN puts rutile above anatase, and hcp Co above bcc.", "The gap in r²SCAN+rVV10 is typically 20 to 30% too narrow, by our tests."], "caution": "The crystal's structure or ground state is in some doubt; see the notes after the results.", "structure": {"cell": {"a": 5.639, "b": 5.643, "c": 9.51}, "sites": [["Al", "1a", 0, 0, 0], ["Al", "1f", 0.5, 0, 0.5], ["P", "1b", 0.5, 0, 0], ["P", "1h", 0.5, 0.5, 0.5], ["S", "4u", 0.275, 0.2076, 0.8816], ["S", "4u", 0.2889, 0.2761, 0.3838]], "relaxed_in": "r²SCAN+rVV10", "starting_structure": "a measured one from the Crystallography Open Database"}, "ground_state": {"method": "r²SCAN+rVV10", "program": "our DFT code", "energy_above_hull_meV_per_atom": 23, "magnetic_order": "none"}, "notes_on_the_results": {"notes": ["In r²SCAN it has an imaginary phonon, of 1i meV, away from Γ, so there are no harmonic vibrations to average over. So soft a mode depends on the functional and the meshes, and needn't mean that the crystal distorts. That phonon's wave vector is (0, 0.5, 0), in the reciprocal axes of the cell that is given. In a first supercell, of 96 atoms, a phonon branch came out imaginary or nearly so between the calculated wave vectors, so the run was repeated in one of 192 atoms, whose result this is. In the first supercell the gap's shifts at a fixed lattice, at 0 and 300 K, were −265 and −458 meV, with a slope of −0.962 meV/K, and may be far off.", "The vibrations are calculated without rVV10, in the cell that was relaxed with it, so this may come from the calculation and not from the crystal.", "The remaining notes are on the crystal's structure and ground state.", "Its volume ends 5% larger than in the measured structure from which it began, which is beyond the usual error.", "The crystal lies 23 meV per atom above another structure of this formula, one built by analogy with a form of GaPS₄, in space group P2_1/c."]}, "run_times": {"this_calculation": ["Our DFT code, r²SCAN single point (12 atoms, 36 k-points): 9 s on 4 vCPUs (AMD EPYC).", "Our DFT code, r²SCAN DFPT permittivity and Born charges with their ground state (12 atoms, 36 k-points, further k-points of its own for the field's response): 18 s on 16 vCPUs (AMD EPYC).", "The learned potential PET-OMAD, relaxation, and quasi-harmonic phonons in supercells (12-atom unit cell): 77 s on 4 vCPUs (AMD EPYC)."]}}